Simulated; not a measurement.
{"material": "amorphous Hf₁O₁.₂₂N₀.₅₂ on monolayer MoS₂", "family": "amorphous insulators on monolayer channels", "design": {"channel": "MoS2", "host": "Hf", "guest": null, "share": 0.3, "nitrogen": 0.3}, "what": "one periodic stack of amorphous Hf₁O₁.₂₂N₀.₅₂ and monolayer MoS₂, with two interfaces", "formula": "Hf41Mo12H8N22O53S24", "method": "A stack is periodic, with one perfect trigonal prismatic sheet of 12 formula units between the two faces of a film of the insulator. The film was melted and quenched alone by the learned potential PET-MAD, with every mass set to 25 u, and four hydrogens on each face, which extra anions balance (two H₂O in an oxide). Restraints kept it within 21 Å, the anions apart, and each hydrogen on an anion near its face. That potential, with D3's dispersion, laid the sheet on the film and set the stack's height. Then r²SCAN+rVV10 relaxed its atoms for up to about eight steps at Γ, and r²SCAN at one other k-point lined up the sheet and the film's middle by the potentials at their atoms. The insulator's edges are medians over 6 cells of the glass alone, which PET-MAD quenched and r²SCAN relaxed. They are from PBE0 with 1/ε∞ of exact exchange, in one snapshot of PET-MAD's zero-point and 300 K vibrations. The sheet is cut from the 2H crystal, as r²SCAN+rVV10 relaxes that. Its edges are the free sheet's in HSE06, each moved as spin–orbit coupling moves r²SCAN's. The code is our DFT code, but for the crystal, the spin–orbit shifts and the glass's ε∞, which are VASP's.", "check_against_measurements": {"summary": "This method failed its check, against 20 barriers for holes by photoemission on MoS₂ and WS₂ of one or more layers. A change of insulator was 1.31 eV off (root mean square), where 0.5 was allowed and predicting no change gives 1.28. The values were 1.0 eV off, and the worst, one each of TiO₂ and ZnO, 2.5 eV. Three changes of channel on silica were 0.95 eV off, against 0.57. Six conduction edges by internal photoemission were from 0.4 eV too low to 1.4 eV too high. These figures are from before hydrogen was tethered to the anions in the melt. The channel's gap, which the barrier for electrons subtracts, is unchecked, as are the density, the permittivity and the bonds.", "properties": {}}, "caveats": ["The barriers rest on the dipoles of the film's faces, which the potential and the assumed amount of hydrogen set, and the standard errors leave that out. The potential feels no long-range field, and nothing keeps a film unpolarised. So a stack's barriers are for the film's middle, between faces whose own can differ by 2 eV. An insulator that is grown on a sheet may meet it quite differently, and its screening of the sheet's gap isn't included.", "A stack has a gap if r²SCAN gives it over 0.3 eV at its one k-point. The others are averaged in, and the mean is unsound if they are the majority.", "By our own rule, a cell is partly crystallised if its cations' strongest Bragg peak is over half a perfect crystal's. Glassy ones have 0.15 to 0.4 of it, and some lie between.", "The hybrid's gaps of these glasses can miss those of real films by about 2 eV either way. Silica's is 9.9 eV against a measured 8.9 (Afanas'ev and Stesmans, 2000).", "The quick quench leaves defects in some films, such as molecules of water, or silicon with under four anions."], "against_photoemission": "This very pair wasn't compared. In the check's HfO₂ on multilayer MoS₂, the barrier for holes is 0.19 eV above the median of 2 series of measurements (whose values span 0.2 eV). Nitrogen moves the valence edge, and this design may miss by another amount.", "this_stack": {"electron_barrier_ev": 1.9, "hole_barrier_ev": 0.319, "r2scan_gap_at_one_k_point_ev": 1.515}, "mean_of_all_stacks": {"electron_barrier_ev": 1.967, "hole_barrier_ev": 0.253, "percent_with_a_gap": 100.0}, "partly_crystallised": false, "strongest_bragg_peak_of_the_cations": 0.348, "closest_pair_across_without_hydrogen": {"atoms": "S–O", "angstrom": 2.8}, "hydrogens_on_no_anion": 0, "oxygens_with_two_or_more_hydrogens": 0, "quench_ps": 13.8, "structure_from_learned_potential": {"lattice_angstrom": [[11.0, 0.0, 0.0], [-5.5, 9.526, 0.0], [0.0, 0.0, 25.264]], "sites_fractional": [["Mo", 0.166, 0.6659, 0.0655], ["S", 0.8331, 0.3334, 0.004], ["S", 0.8322, 0.3328, 0.1271], ["Mo", 0.3329, 0.9987, 0.0649], ["S", 0.9993, 0.6648, 0.0037], ["S", 0.9994, 0.6667, 0.1272], ["Mo", 0.1654, 0.1656, 0.0649], ["S", 0.8323, 0.833, 0.0027], ["S", 0.8317, 0.8324, 0.1262], ["Mo", 0.3324, 0.5006, 0.0649], ["S", 0.9986, 0.1681, 0.0045], ["S", 0.9989, 0.166, 0.1266], ["Mo", 0.4993, 0.8327, 0.0649], ["S", 0.1656, 0.5, 0.0038], ["S", 0.1669, 0.5006, 0.127], ["Mo", 0.5, 0.3329, 0.0648], ["S", 0.1662, 0.9986, 0.0035], ["S", 0.1639, 0.9966, 0.1256], ["Mo", 0.6655, 0.6662, 0.0645], ["S", 0.3324, 0.3331, 0.0035], ["S", 0.3331, 0.3342, 0.1257], ["Mo", 0.8315, 0.9989, 0.0649], ["S", 0.4988, 0.6662, 0.0033], ["S", 0.4997, 0.667, 0.1263], ["Mo", 0.6666, 0.1664, 0.0652], ["S", 0.3323, 0.8319, 0.0035], ["S", 0.3334, 0.833, 0.1266], ["Mo", 0.8328, 0.4993, 0.0656], ["S", 0.5, 0.166, 0.0034], ["S", 0.4995, 0.1662, 0.1264], ["Mo", 0.9978, 0.831, 0.0645], ["S", 0.6668, 0.4996, 0.0035], ["S", 0.6656, 0.5003, 0.1264], ["Mo", 0.9995, 0.3345, 0.0657], ["S", 0.6656, 1.0, 0.0035], ["S", 0.6656, 0.9995, 0.1266], ["Hf", 0.1736, 0.0083, 0.279], ["O", 0.8744, 0.0993, 0.8022], ["O", 0.5174, 0.0875, 0.5886], ["Hf", 0.9141, 0.9727, 0.8457], ["O", 0.8488, 0.4984, 0.2619], ["Hf", 0.1037, 0.3864, 0.4616], ["Hf", 0.2989, 0.2474, 0.3648], ["Hf", 0.8482, 0.3902, 0.5692], ["O", 0.2819, 0.1527, 0.2287], ["O", 0.2283, 0.3737, 0.3977], ["O", 0.0666, 0.503, 0.5929], ["Hf", 0.9441, 0.1379, 0.3692], ["O", 0.9576, 0.3181, 0.5201], ["Hf", 0.8709, 0.7881, 0.7288], ["N", 0.0144, 0.4154, 0.3976], ["N", 0.0956, 0.6274, 0.4857], ["O", 0.9679, 0.9978, 0.6975], ["O", 0.6932, 0.9314, 0.58], ["O", 0.9773, 0.1623, 0.4492], ["N", 0.2105, 0.7666, 0.3961], ["O", 0.5095, 0.7654, 0.4437], ["O", 0.6693, 0.648, 0.6786], ["Hf", 0.594, 0.793, 0.5236], ["O", 0.9772, 0.6709, 0.7249], ["N", 0.3266, 0.9561, 0.478], ["O", 0.646, 0.3262, 0.7513], ["Hf", 0.3926, 0.1604, 0.63], ["Hf", 0.1774, 0.108, 0.5147], ["N", 0.307, 0.4769, 0.6151], ["N", 0.3806, 0.202, 0.5434], ["O", 0.4287, 0.5071, 0.7262], ["O", 0.328, 0.1712, 0.8132], ["N", 0.4999, 0.945, 0.3573], ["Hf", 0.5165, 0.1292, 0.5062], ["O", 0.7089, 0.8899, 0.8598], ["O", 0.9771, 0.865, 0.2604], ["O", 0.117, 0.9188, 0.562], ["O", 0.79, 0.4526, 0.3813], ["O", 0.1414, 0.223, 0.7493], ["Hf", 0.6486, 0.0451, 0.6335], ["O", 0.7374, 0.5755, 0.7676], ["O", 0.4895, 0.4064, 0.3799], ["Hf", 0.3162, 0.7915, 0.3296], ["N", 0.9999, 0.9038, 0.7907], ["O", 0.9131, 0.777, 0.6444], ["Hf", 0.0132, 0.7419, 0.5143], ["O", 0.2903, 0.9517, 0.7642], ["O", 0.4899, 0.465, 0.4809], ["N", 0.8202, 0.4599, 0.6573], ["Hf", 0.836, 0.0927, 0.5216], ["N", 0.3836, 0.2391, 0.7118], ["O", 0.208, 0.3157, 0.5221], ["N", 0.2012, 0.8334, 0.2759], ["O", 0.577, 0.082, 0.8147], ["N", 0.8884, 0.6073, 0.5691], ["Hf", 0.6503, 0.4438, 0.4402], ["O", 0.7305, 0.0491, 0.7099], ["Hf", 0.3444, 0.8655, 0.7064], ["Hf", 0.5639, 0.4283, 0.7074], ["O", 0.8566, 0.6281, 0.4588], ["Hf", 0.9389, 0.1841, 0.7285], ["O", 0.6529, 0.2506, 0.2962], ["Hf", 0.4095, 0.4037, 0.5581], ["Hf", 0.5385, 0.144, 0.3557], ["O", 0.7798, 0.8777, 0.4847], ["O", 0.0958, 0.1046, 0.3355], ["O", 0.5504, 0.2261, 0.4297], ["Hf", 0.2192, 0.9583, 0.4151], ["Hf", 0.5328, 0.7121, 0.7088], ["Hf", 0.7174, 0.5904, 0.6086], ["O", 0.2072, 0.9796, 0.6707], ["N", 0.3269, 0.0783, 0.3451], ["N", 0.2211, 0.2022, 0.6223], ["O", 0.9408, 0.3553, 0.7535], ["N", 0.8243, 0.2044, 0.6007], ["N", 0.2054, 0.7101, 0.6625], ["Hf", 0.8439, 0.8062, 0.417], ["N", 0.641, 0.0346, 0.4861], ["N", 0.2821, 0.3697, 0.2939], ["O", 0.4818, 0.8083, 0.6522], ["O", 0.3528, 0.6262, 0.3466], ["Hf", 0.4416, 0.5562, 0.4161], ["Hf", 0.0496, 0.9934, 0.624], ["O", 0.5942, 0.6299, 0.562], ["Hf", 0.0003, 0.5962, 0.408], ["Hf", 0.8513, 0.461, 0.7359], ["O", 0.98, 0.2794, 0.3051], ["O", 0.3963, 0.7618, 0.5431], ["O", 0.4575, 0.8113, 0.7569], ["Hf", 0.2623, 0.3389, 0.6849], ["O", 0.4934, 0.0666, 0.6886], ["O", 0.9629, 0.7479, 0.3631], ["O", 0.0606, 0.5648, 0.3175], ["Hf", 0.4738, 0.1429, 0.7701], ["Hf", 0.0782, 0.2992, 0.5899], ["O", 0.6568, 0.6393, 0.4115], ["N", 0.5387, 0.3928, 0.6251], ["O", 0.0657, 0.0818, 0.8944], ["Hf", 0.9902, 0.7054, 0.2862], ["Hf", 0.6477, 0.9625, 0.4099], ["N", 0.6996, 0.8047, 0.761], ["Hf", 0.8455, 0.3551, 0.3248], ["Hf", 0.0059, 0.6513, 0.6436], ["Hf", 0.3046, 0.7548, 0.4683], ["N", 0.995, 0.0839, 0.563], ["Hf", 0.1708, 0.0521, 0.7475], ["Hf", 0.1601, 0.4516, 0.3345], ["O", 0.0633, 0.3037, 0.6686], ["O", 0.2966, 0.5564, 0.468], ["O", 0.04, 0.9027, 0.4594], ["Hf", 0.6567, 0.9621, 0.7962], ["Hf", 0.2816, 0.6426, 0.6047], ["O", 0.7625, 0.1676, 0.3744], ["O", 0.2417, 0.1533, 0.4374], ["N", 0.8024, 0.9363, 0.3746], ["O", 0.6931, 0.3499, 0.5142], ["H", 0.3786, 0.4467, 0.282], ["H", 0.2999, 0.1981, 0.1948], ["H", 0.2391, 0.3038, 0.2626], ["H", 0.7597, 0.4581, 0.244], ["H", 0.6662, 0.7375, 0.7927], ["H", 0.0732, 0.1328, 0.9264], ["H", 0.2932, 0.1352, 0.8482], ["H", 0.7064, 0.5523, 0.8036]]}, "structure_after_r2scan": {"lattice_angstrom": [[11.0, 0.0, 0.0], [-5.5, 9.526, 0.0], [0.0, 0.0, 25.264]], "sites_fractional": [["Mo", 0.1628, 0.6593, 0.077], ["S", 0.83, 0.326, 0.0152], ["S", 0.8289, 0.3247, 0.139], ["Mo", 0.3288, 0.9919, 0.0766], ["S", 0.9956, 0.6578, 0.0151], ["S", 0.9962, 0.6599, 0.139], ["Mo", 0.1624, 0.1581, 0.0766], ["S", 0.8287, 0.8256, 0.0144], ["S", 0.8288, 0.8251, 0.1384], ["Mo", 0.3294, 0.4934, 0.076], ["S", 0.9958, 0.1598, 0.0156], ["S", 0.9964, 0.1583, 0.1389], ["Mo", 0.4961, 0.8259, 0.0765], ["S", 0.1618, 0.4927, 0.015], ["S", 0.1636, 0.4931, 0.1389], ["Mo", 0.496, 0.3253, 0.0764], ["S", 0.1623, 0.9916, 0.0145], ["S", 0.1602, 0.9895, 0.1378], ["Mo", 0.6624, 0.659, 0.0765], ["S", 0.329, 0.3253, 0.0145], ["S", 0.3292, 0.3276, 0.1371], ["Mo", 0.829, 0.9919, 0.0767], ["S", 0.4963, 0.6597, 0.0144], ["S", 0.4958, 0.6591, 0.1383], ["Mo", 0.663, 0.1588, 0.0766], ["S", 0.329, 0.8253, 0.0149], ["S", 0.33, 0.8263, 0.1387], ["Mo", 0.8295, 0.4919, 0.0772], ["S", 0.496, 0.1585, 0.0147], ["S", 0.4964, 0.1584, 0.138], ["Mo", 0.995, 0.8248, 0.0762], ["S", 0.6633, 0.4921, 0.015], ["S", 0.6619, 0.4919, 0.1386], ["Mo", 0.9963, 0.3261, 0.0773], ["S", 0.6629, 0.9923, 0.0147], ["S", 0.6627, 0.9921, 0.1386], ["Hf", 0.1805, 0.0128, 0.2747], ["O", 0.8741, 0.1013, 0.7989], ["O", 0.5157, 0.0883, 0.5847], ["Hf", 0.9104, 0.9748, 0.8429], ["O", 0.8467, 0.5029, 0.2594], ["Hf", 0.1043, 0.3866, 0.4581], ["Hf", 0.3002, 0.2494, 0.3616], ["Hf", 0.8505, 0.3925, 0.5646], ["O", 0.3075, 0.156, 0.2246], ["O", 0.2254, 0.3724, 0.3928], ["O", 0.0673, 0.5058, 0.5888], ["Hf", 0.9469, 0.1396, 0.3648], ["O", 0.9577, 0.3194, 0.5162], ["Hf", 0.8705, 0.7912, 0.7259], ["N", 0.0152, 0.4167, 0.3934], ["N", 0.097, 0.6285, 0.4816], ["O", 0.969, 0.9994, 0.694], ["O", 0.6929, 0.9332, 0.577], ["O", 0.9774, 0.1635, 0.445], ["N", 0.2124, 0.7639, 0.3918], ["O", 0.5099, 0.7671, 0.4392], ["O", 0.6689, 0.6542, 0.6736], ["Hf", 0.5932, 0.7971, 0.5203], ["O", 0.9784, 0.6757, 0.723], ["N", 0.3238, 0.9575, 0.4725], ["O", 0.646, 0.3309, 0.7486], ["Hf", 0.3939, 0.1632, 0.6262], ["Hf", 0.1756, 0.1062, 0.5099], ["N", 0.3083, 0.4797, 0.6112], ["N", 0.3787, 0.202, 0.5397], ["O", 0.4301, 0.5108, 0.7219], ["O", 0.3276, 0.1732, 0.8093], ["N", 0.5005, 0.9459, 0.3546], ["Hf", 0.5141, 0.13, 0.5024], ["O", 0.7063, 0.8924, 0.8565], ["O", 0.9847, 0.8686, 0.2544], ["O", 0.1168, 0.9187, 0.5583], ["O", 0.7916, 0.4559, 0.3769], ["O", 0.1407, 0.2243, 0.7462], ["Hf", 0.6477, 0.0475, 0.6303], ["O", 0.7385, 0.58, 0.7643], ["O", 0.4905, 0.4075, 0.3748], ["Hf", 0.3209, 0.7909, 0.3259], ["N", 0.0002, 0.9094, 0.7879], ["O", 0.9134, 0.7785, 0.6415], ["Hf", 0.0129, 0.7409, 0.511], ["O", 0.291, 0.9549, 0.7602], ["O", 0.4892, 0.4633, 0.476], ["N", 0.8191, 0.4621, 0.6568], ["Hf", 0.8365, 0.0949, 0.5187], ["N", 0.3866, 0.2446, 0.7078], ["O", 0.2089, 0.3168, 0.5181], ["N", 0.2031, 0.8363, 0.2746], ["O", 0.5771, 0.0848, 0.8108], ["N", 0.8896, 0.6089, 0.5665], ["Hf", 0.6522, 0.4459, 0.4364], ["O", 0.7305, 0.0485, 0.7064], ["Hf", 0.3447, 0.8682, 0.7026], ["Hf", 0.5679, 0.4324, 0.7024], ["O", 0.8568, 0.6296, 0.4553], ["Hf", 0.9391, 0.1856, 0.725], ["O", 0.6514, 0.2514, 0.2919], ["Hf", 0.4099, 0.4051, 0.5533], ["Hf", 0.539, 0.1452, 0.3523], ["O", 0.7777, 0.8798, 0.4802], ["O", 0.0975, 0.1045, 0.3299], ["O", 0.5512, 0.2277, 0.4258], ["Hf", 0.2117, 0.9533, 0.409], ["Hf", 0.5315, 0.7143, 0.7045], ["Hf", 0.7177, 0.5964, 0.604], ["O", 0.2105, 0.9817, 0.6662], ["N", 0.3271, 0.0795, 0.3417], ["N", 0.2191, 0.2054, 0.6198], ["O", 0.9385, 0.3546, 0.7509], ["N", 0.8232, 0.2061, 0.5967], ["N", 0.2041, 0.7042, 0.6615], ["Hf", 0.8433, 0.8084, 0.4143], ["N", 0.6387, 0.0331, 0.4835], ["N", 0.2831, 0.3691, 0.2887], ["O", 0.4802, 0.8119, 0.648], ["O", 0.355, 0.6243, 0.3414], ["Hf", 0.4426, 0.5577, 0.4117], ["Hf", 0.0502, 0.9936, 0.6203], ["O", 0.5946, 0.6318, 0.5565], ["Hf", 0.0019, 0.5959, 0.4048], ["Hf", 0.8522, 0.4644, 0.7352], ["O", 0.9806, 0.2813, 0.3004], ["O", 0.395, 0.7619, 0.539], ["O", 0.4585, 0.815, 0.7532], ["Hf", 0.2624, 0.3422, 0.6829], ["O", 0.4957, 0.0711, 0.6853], ["O", 0.9729, 0.7596, 0.3611], ["O", 0.0619, 0.5666, 0.313], ["Hf", 0.4754, 0.1465, 0.766], ["Hf", 0.0808, 0.3003, 0.5872], ["O", 0.6574, 0.6405, 0.4074], ["N", 0.5429, 0.3963, 0.6199], ["O", 0.0517, 0.0762, 0.8969], ["Hf", 0.992, 0.7094, 0.2837], ["Hf", 0.6502, 0.9651, 0.4067], ["N", 0.6978, 0.8045, 0.758], ["Hf", 0.8449, 0.356, 0.3206], ["Hf", 0.005, 0.6509, 0.6424], ["Hf", 0.3082, 0.7593, 0.4639], ["N", 0.9955, 0.0846, 0.559], ["Hf", 0.1707, 0.0534, 0.7442], ["Hf", 0.1591, 0.4525, 0.3302], ["O", 0.0627, 0.3071, 0.6655], ["O", 0.2975, 0.5567, 0.463], ["O", 0.0383, 0.9043, 0.4568], ["Hf", 0.6557, 0.9646, 0.7923], ["Hf", 0.2814, 0.6436, 0.6013], ["O", 0.7623, 0.1692, 0.3702], ["O", 0.2392, 0.1514, 0.4325], ["N", 0.8045, 0.9391, 0.3704], ["O", 0.6944, 0.3534, 0.5094], ["H", 0.3775, 0.4483, 0.2762], ["H", 0.3921, 0.2457, 0.2267], ["H", 0.2364, 0.3052, 0.2573], ["H", 0.7556, 0.4631, 0.2429], ["H", 0.6614, 0.7367, 0.7893], ["H", 0.063, 0.1346, 0.9269], ["H", 0.2934, 0.133, 0.8439], ["H", 0.6986, 0.559, 0.7992]]}, "definitions": "The barrier for holes is the channel's valence edge less the insulator's, and that for electrons is the insulator's conduction edge less the channel's. By our own rule, the glass's valence edge passes over one filled level for every 20 anions, which in oxides usually puts it 0.2 to 0.7 eV under the highest, and with nitrogen can put it further. Its conduction edge passes over up to as many empty levels that are spread over fewer than ten atoms.", "run_times": ["r²SCAN and HSE06 on the channel in our DFT code, 2 runs (3 to 12 atoms): 8 to 30 s each on 16 vCPUs (AMD EPYC, Intel Xeon).", "melt, quench and vibrations of the glass with PET-MAD, 6 runs (104 atoms): 945 to 2,884 s each on 4 vCPUs (AMD EPYC, Intel Xeon).", "r²SCAN relaxation of the glass in our DFT code, 6 runs (104 atoms): 218 to 362 s each on 16 vCPUs (AMD EPYC, Intel Xeon).", "levels of the glass in our DFT code, once with HSE06 and twice with dielectric-dependent PBE0, 6 runs (104 atoms): 527 to 971 s each on 16 vCPUs (AMD EPYC, Intel Xeon).", "melt and quench of the film with PET-MAD, 16 runs (124 atoms): 1,357 to 2,282 s each on 4 vCPUs (AMD EPYC).", "relaxation of the sheet on the film with PET-MAD and D3, 16 runs (160 atoms): 443 to 785 s each on 4 vCPUs (AMD EPYC).", "r²SCAN+rVV10 relaxation of the stack in our DFT code, 16 runs (160 atoms): 95 to 432 s each on 16 vCPUs (AMD EPYC, Intel Xeon)."]}